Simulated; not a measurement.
{"formula": "CaY2Se3", "space_group": "Immm", "property": "electric field gradients and quadrupole couplings", "method": {"name": "r²SCAN", "program": "dft", "known_error": "In our tests on 74 crystals, 83 quadrupole couplings of various elements lay typically 10% from the measured ones, and within 25% four times in five, though small ones can be far off."}, "notes": ["The gradients are for atoms at rest. Vzz is the tensor's principal value of largest size. A coupling is the size of eQVzz/h, for the isotope's tabulated quadrupole moment Q (Stone, IAEA, INDC(NDS)-0833, 2021). A site's number counts its element's sites in the structure's order."], "caution": "Some of these results are doubtful; see the notes after them.", "values": {"sites": {"Ca": {"Vzz_1e21_V_per_m2": -0.42, "asymmetry": 0.01, "Vzz_axis": "along b (towards a neighbouring Se)", "isotope": "43Ca", "quadrupole_coupling_size_MHz": 0.41, "highest_NQR_line_MHz": 0.088}, "Y": {"Vzz_1e21_V_per_m2": 0.63, "asymmetry": 0.51}, "Se1": {"Vzz_1e21_V_per_m2": -3.23, "asymmetry": 0.28}, "Se2": {"Vzz_1e21_V_per_m2": 1.32, "asymmetry": 0.14}}}, "structure": {"cell": {"a": 4.087, "b": 5.796, "c": 12.345}, "sites": [["Ca", "2a", 0, 0, 0], ["Y", "4i", 0, 0, 0.3347], ["Se", "2d", 0.5, 0, 0.5], ["Se", "4j", 0.5, 0, 0.1675]], "relaxed_in": "r²SCAN", "starting_structure": "a calculated one from the Alexandria database"}, "ground_state": {"method": "r²SCAN", "program": "dft", "energy_above_hull_meV_per_atom": 18, "magnetic_order": "none"}, "notes_on_the_results": {"notes": ["At Y, Se1 and Se2, a coarser mesh of k-points may change the gradient by up to a quarter, or by 0.04 × 10²¹ V/m² where it is small.", "The remaining notes are on the crystal's structure and ground state.", "The crystal lies 18 meV per atom above another structure of this formula, one from OQMD in space group P-3m1."]}, "run_times": {"this_property": ["r²SCAN single point with electric field gradients (6 atoms, 2,880 k-points): 14 s on 16 vCPUs (AMD EPYC).", "r²SCAN single point with electric field gradients (6 atoms, 1,296 k-points): 33 s on 4 vCPUs (AMD EPYC).", "Together these used 5.9 vCPU-minutes."]}}